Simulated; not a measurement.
{"step": "Mo(CH3C(O)CC(CH3)O)(acac)2* → Mo(acac)2* + CH3C(O)CC(CH3)O*", "abbreviations": {"acac": "acetylacetonate, C5H7O2"}, "face": "Mo(110)", "about": "Part of a network of reactions for the thermal atomic layer deposition of Mo on itself. The slab was cut from the crystal at rev-vdW-DF2's lattice (a = 3.149 Å), and is 6.7 Å thick, with its lowest 50% of atoms held. In rev-vdW-DF2's tests of this slab with Cl, CO and an adatom, a finer k-mesh than the energies' moved an energy of adsorption by up to 0.03 eV (1.5%), a wider cell (where the site was the same) by 0.02 eV (0.8%), and more held layers by 0.02 eV (0.9%), where the percentages are of those energies' mean size. ", "method": "Plane-wave PAW DFT in our DFT code. rev-vdW-DF2 made the structures and vibrations, from starts that learned potentials proposed, and r²SCAN+rVV10, optB88-vdW and RPBE are single points on those structures. optB88-vdW is close kin to rev-vdW-DF2, so their agreement shows little, and RPBE has no dispersion, so it binds large fragments too weakly. A star marks what is adsorbed. Each fragment is alone in its cell on a clean face, where a film that grows is crowded and rough. Energies are electronic, with no zero-point energy unless they say so. The slab is Mo100, with its lowest 50 atoms held, in a cell of 1.75 nm² by 25 Å, with a dipole correction. Its k-mesh is 2×2 shifted for structures and 3×3 for energies, which are extrapolated from a Gaussian smearing of 0.2 eV. Each energy had a search for lower electronic states. rev-vdW-DF2's also tested for a magnet, and the other methods have spin only where it found one. Wavenumbers are with the slab held still, so by the reduced mass the stretch of a bond to one of its atoms is too low, by up to about half where that atom is much the lighter. Reactants and products are each at their lowest found, and apart, from runs that aren't among those timed here. Atoms count as bonded within 1.22 times the sum of their covalent radii plus 0.1 Å, and hollows of different stacking aren't told apart.", "search": "The learned potential PET-MAD began 32 scans, and refined the lowest, which it also tried at 24 other places. Another learned potential climbed from 32 copies of the lowest tops. DFT tried 2 of the lowest paths, and a lower one may exist. Moves between sites and conformers are taken to be faster than the step. One calculator jumped between all these structures, which is the likely cause of any warning on its trajectory's energy.", "known_errors": ["Against 15 barriers of small molecules on Ru, Rh, Ir and NiAl, derived from measurements (three are those of functionals that match molecular beams, one of them RPBE), the mean absolute error was 0.41 eV (46% of the mean size) in rev-vdW-DF2, 0.50 (55%) in r²SCAN+rVV10, 0.35 (39%) in optB88-vdW and 0.16 (18%) in RPBE. On average rev-vdW-DF2 put the 7 from the gas 0.56 eV (77%) too low, the 5 splittings on the surface 0.29 eV (31%) too low and the 3 recombinations 0.28 eV (22%) too high. In rev-vdW-DF2, 29 differences between them of over 0.2 eV (0.87 on average) were 58% off, and 86% had the right sign. So rev-vdW-DF2 missed our pass mark (0.2 eV and 25%, with differences under 50% off and 85% right in sign). RPBE met it. Trends between faces are barely tested. No measured case had a halogen, a precursor or a large ligand, or was on Mo or a silicide.", "In all 26 whole reactions that were checked against tabulated enthalpies (of metal halides, carbonyls and RuO₄), all four methods put the way from the gaseous precursor to the film too far uphill, by a mean 1.6 to 1.9 eV a molecule (47% to 57% of the mean size). Their spread doesn't show this error, and how it's shared among the steps is unknown.", "A random 162 steps were searched again on PET-MAD alone, about three times as hard and from another seed. In rev-vdW-DF2 its top was over 0.1 eV lower (about 14% of a typical barrier) in 24, and that much higher in 11. Only 10 of the lower ones were converged saddles that lead to the products, and those were at most 0.5 eV lower.", "As a test of the program alone, VASP made r²SCAN+rVV10 single points on the same structures for 1099 steps of smaller fragments without spin. Its barriers differed from our DFT code's by a mean 0.004 eV (0.6% of their mean size), and by at most 0.03."], "outcome": "The top is a saddle that was converged on DFT's forces, with a negative curvature along its mode. DFT relaxations from its two sides gave the structures before and after it. Those could stop at 0.05 eV/Å, so either may be a shelf and no true minimum.", "top_above_the_reactants_eV": {"r²SCAN+rVV10": 0.68, "RPBE": 0.83}, "reaction_energy_eV": {"rev-vdW-DF2": -1.32, "r²SCAN+rVV10": -1.39, "optB88-vdW": -1.18, "RPBE": -1.12, "range": "0.27 eV, 22% of their mean size (0.21 eV without RPBE)", "signs": "agree"}, "rates": {"about": "By transition-state theory, at kT/h over the highest in free energy of the top and the two sides, with no tunnelling, diffusion or count of equivalent paths. Where two fragments meet, a constant is per site, and is to be multiplied by both coverages. The adsorbate's atoms vibrate harmonically on a rigid slab, with imaginary modes and those under 50 cm⁻¹ raised to that, which understates the entropy of what is loosely bound.", "°C": [200, 300, 400], "forward": {"rev-vdW-DF2_zero_point_change_to_the_top_eV": -0.04, "rev-vdW-DF2_prefactor_over_the_top_at_300_°C_per_s": "1.5e+13", "log10_rate_constant_per_s": {"rev-vdW-DF2": [6.5, 7.7, 8.6], "r²SCAN+rVV10": [6.3, 7.6, 8.4], "optB88-vdW": [6.6, 7.8, 8.6], "RPBE": [4.7, 6.2, 7.3], "range": [1.9, 1.6, 1.3], "range_without_RPBE": [0.3, 0.2, 0.2]}}, "backward": {"rev-vdW-DF2_zero_point_change_to_the_top_eV": 0.01, "rev-vdW-DF2_prefactor_over_the_top_at_300_°C_per_s": "6.9e+12", "log10_rate_constant_per_s": {"rev-vdW-DF2": [-8.4, -4.7, -2.0], "r²SCAN+rVV10": [-9.4, -5.5, -2.7], "optB88-vdW": [-6.9, -3.4, -1.0], "RPBE": [-8.1, -4.4, -1.8], "range": [2.5, 2.1, 1.7], "range_without_RPBE": [2.5, 2.1, 1.7]}}}, "in_rev-vdW-DF2": {"apart": {"Mo(CH3C(O)CC(CH3)O)(acac)2*": "Mo to 4 Mo; C to 2 Mo (×4); O to 1 Mo (×3); C to 1 Mo (×5); H to 1 Mo; O to 2 Mo (×2); C to 3 Mo", "Mo(acac)2*": "Mo to 4 Mo; C to 1 Mo (×6); H to 1 Mo (×4); C to 3 Mo (×2); O to 1 Mo (×4)", "CH3C(O)CC(CH3)O*": "C to 1 Mo (×2); O to 2 Mo (×2); C to 2 Mo"}, "along_the_path": {"before": {"eV_against_the_top_on_the_structures_mesh": -0.65, "parting_Mo1–O42_Å": 2.53, "bonded": "Mo to 4 Mo; C to 2 Mo (×4); O to 1 Mo (×3); C to 1 Mo (×5); H to 1 Mo; O to 2 Mo (×2); C to 3 Mo"}, "top": {"eV_against_the_top_on_the_structures_mesh": 0.0, "parting_Mo1–O42_Å": 2.87, "bonded": "Mo to 4 Mo; C to 2 Mo (×3); O to 1 Mo (×5); C to 1 Mo (×5); C to 3 Mo (×2); H to 1 Mo; O to 2 Mo"}, "after": {"eV_against_the_top_on_the_structures_mesh": -0.91, "parting_Mo1–O42_Å": 5.21, "bonded": "Mo to 4 Mo; C to 1 Mo (×7); O to 1 Mo (×3); C to 2 Mo (×3); H to 1 Mo; O to 2 Mo (×2)"}}, "at_the_top": {"bonds_to_the_slab_Å": {"Mo1–Mo(s)": [2.5, 2.65, 2.89, 3.03], "C6–Mo(s)": [2.44, 2.64], "O7–Mo(s)": [2.1], "C8–Mo(s)": [2.26], "C10–Mo(s)": [2.56, 2.56, 2.67], "C11–Mo(s)": [2.64], "H12–Mo(s)": [2.08], "O15–Mo(s)": [2.15], "C20–Mo(s)": [2.36], "O21–Mo(s)": [2.25], "C22–Mo(s)": [2.31], "C24–Mo(s)": [2.64, 2.68], "O29–Mo(s)": [2.02], "C34–Mo(s)": [2.4, 2.4], "O35–Mo(s)": [2.09, 2.22], "C36–Mo(s)": [2.26, 2.28, 2.38], "C37–Mo(s)": [2.64], "O42–Mo(s)": [2.24]}, "own_bonds_Å": {"C2–C6": 1.51, "Mo1–O7": 2.09, "C6–O7": 1.41, "C6–C8": 1.43, "C8–C10": 1.46, "C10–C11": 1.51, "C11–H12": 1.14, "Mo1–O15": 2.04, "C10–O15": 1.42, "C16–C20": 1.51, "Mo1–O21": 2.04, "C20–O21": 1.37, "C20–C22": 1.47, "C22–C24": 1.42, "C24–C25": 1.51, "C24–O29": 1.33, "C30–C34": 1.51, "C34–O35": 1.44, "C34–C36": 1.49, "C36–C37": 1.42, "C37–C38": 1.5, "C37–O42": 1.32}, "bader_charge_e": -3.89, "bader_charges_e": {"Mo1": 1.04, "C2": -0.01, "C6": 0.28, "O7": -1.07, "C8": -0.17, "C10": 0.24, "C11": -0.02, "O15": -1.08, "C16": 0.01, "C20": 0.39, "O21": -1.14, "C22": -0.19, "C24": 0.56, "C25": 0.0, "O29": -1.1, "C30": 0.04, "C34": 0.17, "O35": -1.05, "C36": -0.59, "C37": 0.67, "C38": 0.03, "O42": -1.13}, "work_function_eV": {"clean": 4.84, "with_it": 3.56}, "d_band_centre_of_the_bonded_atoms_when_clean_eV": -0.2, "largest_move_of_a_slab_atom_Å": 0.16, "wavenumbers_cm-1": "31i 69 72 83 87 96 103 117 120 133 145 151 158 164 170 173 198 205 211 218 228 234 242 245 252 254 258 262 269 279 283 289 315 322 344 351 354 362 371 410 411 432 445 466 473 496 517 525 545 556 565 597 604 616 667 704 764 786 797 798 839 858 915 926 953 968 977 980 983 995 999 1001 1006 1025 1041 1056 1092 1115 1173 1175 1177 1211 1223 1257 1297 1304 1325 1336 1337 1342 1346 1355 1361 1365 1379 1396 1398 1409 1410 1414 1423 1425 1438 1444 1469 1508 2427 2615 2757 2872 2917 2920 2921 2925 2934 2935 2990 3000 3013 3021 3025 3032 3036 3038 3048 3050", "structure_Å": "Mo1 0.00 0.00 1.97; C2 -2.42 -3.59 2.78; H3 -3.37 -3.54 2.18; H4 -2.22 -4.64 3.02; H5 -2.68 -3.05 3.70; C6 -1.23 -2.93 2.13; O7 -1.42 -1.53 2.10; C8 0.06 -3.51 2.35; H9 0.10 -4.42 2.94; C10 1.34 -2.86 2.07; C11 2.55 -3.52 2.68; H12 3.16 -4.23 2.01; H13 3.27 -2.76 3.01; H14 2.27 -4.17 3.52; O15 1.43 -1.45 2.17; C16 -3.82 1.36 3.00; H17 -4.79 1.76 2.66; H18 -3.79 0.27 2.83; H19 -3.74 1.55 4.08; C20 -2.68 2.03 2.27; O21 -1.51 1.33 2.31; C22 -2.63 3.49 2.42; H23 -3.50 3.95 2.89; C24 -1.46 4.29 2.36; C25 -1.47 5.68 2.96; H26 -2.48 6.09 3.05; H27 -0.82 6.38 2.38; H28 -0.99 5.63 3.95; O29 -0.25 3.79 2.15; C30 6.67 -0.10 3.28; H31 6.14 -0.59 4.12; H32 6.76 0.97 3.50; H33 7.67 -0.54 3.22; C34 5.92 -0.31 1.99; O35 5.77 -1.72 1.69; C36 4.65 0.39 1.68; C37 3.58 0.62 2.58; C38 3.50 0.18 4.01; H39 2.45 0.16 4.33; H40 4.03 0.90 4.65; H41 3.95 -0.81 4.16; O42 2.55 1.29 2.10; Mo(s) -1.19 -1.34 0.02; Mo(s) -2.03 1.29 0.12; Mo(s) 1.68 -1.34 0.04; Mo(s) 0.73 1.24 -0.08; Mo(s) -0.20 -3.89 0.14; Mo(s) 2.54 -3.89 0.06; Mo(s) -2.91 3.84 0.15; Mo(s) -0.11 3.83 0.13; Mo(s) 7.10 -1.31 0.13; Mo(s) 6.10 1.20 0.13; Mo(s) 4.32 -1.33 0.06; Mo(s) 3.41 1.28 0.03"}}, "notes": ["Whatever has over nine atoms other than H is in a wider cell than the rest. Each energy is taken against its own cell's clean slab."], "run_times": ["a search for a fragment's poses with the learned potential PET-MAD (142 atoms): 2,222 s on 16 vCPUs (AMD EPYC).", "a search for a step's saddles with the learned potential PET-MAD (142 atoms): 2,233 s on 16 vCPUs (AMD EPYC).", "rev-vdW-DF2 search for a saddle and its ends in our DFT code, with the learned potential PET-MAD choosing the steps, 3 runs (142 atoms): 563 to 6,564 s each on 16 vCPUs (AMD EPYC).", "rev-vdW-DF2 relaxation of a slab in our DFT code (100 atoms): 112 s on 16 vCPUs (AMD EPYC).", "rev-vdW-DF2 single point on a slab in our DFT code, with a search for lower electronic states, 2 runs (100 atoms): 64 to 610 s each on 16 vCPUs (AMD EPYC).", "r²SCAN+rVV10 single point on a slab in our DFT code, with a search for lower electronic states, 2 runs (100 to 142 atoms): 253 to 603 s each on 16 vCPUs (AMD EPYC).", "optB88-vdW single point on a slab in our DFT code, with a search for lower electronic states, 2 runs (100 to 142 atoms): 78 to 319 s each on 16 vCPUs (AMD EPYC, Intel Xeon).", "RPBE single point on a slab in our DFT code, with a search for lower electronic states, 2 runs (100 to 142 atoms): 63 to 125 s each on 16 vCPUs (AMD EPYC).", "searches for saddles and their ends with a learned potential, and not DFT (142 atoms): 16 s on one shared H100.", "rev-vdW-DF2 relaxation of a held top in our DFT code, with the learned potential PET-MAD choosing the steps (142 atoms): 247 s on 16 vCPUs (AMD EPYC).", "a run of our DFT code that needed more memory (142 atoms): 575 s on 16 vCPUs (AMD EPYC).", "rev-vdW-DF2 single point on a slab in our DFT code, with a search for lower electronic states (142 atoms): 1,452 s on 32 vCPUs (Intel Xeon).", "rev-vdW-DF2 force constants of an adsorbate by finite differences in our DFT code, 7 runs (142 atoms): 1,339 to 3,965 s each on 16 vCPUs (AMD EPYC, Intel Xeon)."]}